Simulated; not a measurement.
{"formula": "CoF2", "space_group": "P4_2/mnm", "property": "the elastic constants, and the bulk, shear and Young's moduli", "method": {"name": "small strains, starting from the crystal as relaxed in PBEsol", "program": "our DFT code", "run_in": "PBEsol", "as_run": ["Our DFT code strained the relaxed crystal, in PBEsol."], "in_general": "The cell is strained slightly along each independent direction, its atoms are relaxed, and the elastic constants are read from the stresses, in the ground state's own method and magnetic order. The moduli are Hill's means for a dense polycrystal at 0 K. They say how a perfect crystal gives at first, and nothing of when it yields or breaks. Our DFT code, VASP or ABINIT gives the forces and stresses, and our own scripts fit the constants to them. Outside our DFT code they also relax the atoms, and they correct VASP's stress for its cutoff."}, "notes": ["Our DFT code strained the relaxed crystal, in PBEsol."], "caution": "Some of these results are doubtful; see the notes after them.", "structure": {"cell": {"a": 4.621, "c": 3.186}, "sites": [["Co", "2a", 0, 0, 0], ["F", "4f", 0.3037, 0.3037, 0]], "relaxed_in": "PBEsol", "starting_structure": "a measured one from the Crystallography Open Database"}, "values": {"bulk_modulus_in_GPa": 117, "shear_modulus_in_GPa": 37, "Young's_modulus_in_GPa": 100}, "notes_on_the_results": {"notes": ["Elastic constants in GPa (atoms relaxed under strains of about 1%, x along a and y in the plane of a and b, averaged over magnetic domains): C₁₁ = 132, C₁₂ = 104, C₁₃ = 97.6, C₃₃ = 206, C₄₄ = 36.4, C₆₆ = 84.9.", "A polycrystal, by Hill's mean: bulk modulus 117 GPa, shear modulus 36.9 GPa, Young's modulus 100 GPa, Poisson's ratio 0.36. The crystal is so anisotropic that the mean is only a rough guide, since Reuss's and Voigt's bounds put the shear modulus between 30.9 and 42.9 GPa."]}, "run_times": {"this_calculation": ["Our DFT code, PBEsol relaxation in a fixed cell for the elastic constants, 9 runs (12 atoms, 1,573 k-points, spin-polarised): from 66 s (1 step) to 7.3 min (4 steps) on 16 vCPUs, summing to 28 min."]}}